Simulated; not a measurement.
{"formula": "BaAl2Sb2O7", "space_group": "R32", "property": "point defect", "of": {"defect": "Al vacancy"}, "method": {"name": "r²SCAN supercell at one k-point, searched from several starting structures in PBEsol, corrected for its size, and set against HSE06's band edges", "program": "VASP 6.6.1, with our DFT code for the band edges and the permittivity, and pydefect 0.10.1 for the correction", "known_error": "This sort of defect wasn't checked systematically, but donors' levels deeper than 0.1 eV were 0.4 eV from measured ones on average, and anion vacancies' 0.6 eV; formation energies were 0.5 eV off for Schottky and Frenkel pairs, nearly all in halides, and a like calculation of neutral oxygen vacancies was 0.8 eV off."}, "notes": ["Charges from +3 to −3 were calculated, in a supercell of 48 atoms whose images lie 10.2 Å apart. There, at one mean-value k-point, away from Γ, VASP relaxed 19 defect structures with PBEsol, and then, with r²SCAN, the best at each charge that the defect held. A relaxation stops, often at its first step in the second functional, once it is predicted to gain under 4 meV more in the first or 8 meV in the second, and that gain is counted. One that runs out of steps may have up to 50 meV left. The size correction (after Kumagai and Oba) uses a static permittivity of 6.3 to 9.1 by axis.", "Only the nearest neighbours are listed, so longer bonds may be left out.", "The remaining notes are on the crystal's structure and ground state.", "The gap in r²SCAN is typically 20 to 30% too narrow, by our tests."], "caution": "Some of these results are doubtful; see the notes after them.", "structure": {"cell": {"a": 5.461, "c": 24.014}, "sites": [["Ba", "3a", 0, 0, 0], ["Al", "6c", 0, 0, 0.4286], ["Sb", "6c", 0, 0, 0.2205], ["O", "3b", 0, 0, 0.5], ["O", "18f", -0.0001, 0.5899, 0.0691]], "relaxed_in": "r²SCAN", "starting_structure": "a calculated one from the Materials Project"}, "values": {"stable_charges": null, "transition_levels": null, "formation_energy_with_fermi_level_at_valence_band_top_eV": null, "formation_energy_with_fermi_level_in_mid_gap_eV": null}, "ground_state": {"method": "r²SCAN", "program": "our DFT code", "energy_above_hull_meV_per_atom": 2, "magnetic_order": "none"}, "notes_on_the_results": {"notes": ["The band edges are HSE06's, by our DFT code, 4.4 eV apart. Aligned by the mean electrostatic potential, HSE06's valence-band top lies 0.46 eV below r²SCAN's, and its conduction-band bottom 0.22 eV above r²SCAN's, whose gap is 3.76 eV with the supercell's settings. These values leave out spin–orbit coupling, which hardly changes the ground state's gap. Unless it is said below, a deep level stays put while those edges move, so its depth changes by that edge's shift.", "The defect's levels aren't settled, since at a charge of +3, +1, −1 and −2 the whole cell rearranged. Started from the same rearrangement, the perfect supercell gains nothing that matters in PBEsol, so the rearrangement is the defect's own, and reaches too far for this cell.", "The study goes on without counting those runs of the defect, so none of the numbers below is settled. That leaves no calculated state at a charge of +3, though one there may be stable. It may lie far lower, so any formation energy below may be far too high, and any charge beyond those that were calculated is a guess. As the Fermi level rises through the gap, the defect's charge goes from +1 to −1, then −2, then −3. (+1/−1) isn't settled: at a charge of 0, its hole might trap itself in so polar a crystal, and no distortion that would trap it was calculated. Whatever that state's energy, the charges +1 and −1 cross 0.61 eV above the valence-band top and 3.83 eV below the conduction-band bottom, so the acceptor level is at least that deep. The charge of +1 may not be stable at all, since the state at a charge of 0 may lie lower. (−1/−2) isn't settled: it comes out 1.32 eV above the valence-band top and 3.13 eV below the conduction-band bottom, but would move towards the trapped hole's level by as much as that one is too deep. The crossing (−1/−3) doesn't depend on that, and lies 2.33 eV above the valence-band top. (−2/−3) lies 3.34 eV above the valence-band top and 1.10 eV below the conduction-band bottom: its hole traps itself on and around one Sb (one with 4 O neighbours). That comes from the closed shell's own orbital, counted from the band edge, which avoids the self-interaction that spreads such a carrier. This level moves with that edge, so HSE06's shift is no part of its depth. In our tests a carrier that spreads this far over its neighbours came out 0.2 to 0.3 eV too deep in a cell of the usual size.", "At a charge of −3, one O atom nearby moves 1.3 Å, and then has 1 Al at 1.76 Å and 1 Sb at 2.28 Å, while 2 other O atoms move 0.7 to 0.8 Å. At a charge of −1, one O atom nearby moves 1.4 Å, and then has 1 O at 1.48 Å, while 2 other O atoms move 0.8 to 0.9 Å. At a charge of +1, one O atom nearby moves 2.0 Å, into the empty site, and then has 2 O at 1.45 to 1.50 Å, while one other O atom moves 1.1 Å. At a charge of −2 the defect has the trapped hole. 29% of its orbital is on one Sb, with 59% in all on four O nearby. The Sb's 4 bonds to O, of 1.90 to 2.40 Å, shorten by between 0.02 and 0.32 Å. The Sb moves 0.22 Å relative to those neighbours. A bond breaks between one O and one Sb, which part from 2.28 to 2.82 Å.", "Formation energy, not settled: 5.45 eV with the Fermi level in mid-gap (7.36 eV at the valence-band top and −0.09 eV at the conduction-band bottom), under the conditions of growth that favour the defect most, with a chemical potential, counted from the element at 0 K, of −4.69 eV for Al, in equilibrium with elemental Sb, solid BaAl₂O₄ from the Materials Project, solid Ba₂Sb₂O₅ from the Materials Project and solid BaAl₄Sb₂O₁₂ from the Materials Project. Where the energy is below zero, the defect would form until it had moved the Fermi level. These energies put the crystal 2 meV per atom above its competing phases of other formulas, which is within the functional's error, so it is taken as level with them, which narrows the chemical potentials' range or fixes them.", "At a charge of −2 the defect can capture an electron from the conduction-band bottom, which frees 1.10 eV. Its luminescence isn't settled, since its levels aren't, so these numbers are only for information. The atoms then move, by 8.0 amu^½ Å in mass-weighted distance, and give 1.26 eV to phonons, which is more than that, so it gives off no light. Of that relaxation, 0.54 eV is the correction for the cell's size, mostly for the ions' polarisation beyond it. The motion and its forces are only those within the cell. By the forces that set off that motion, the phonons' mean energy is 54 meV, and so the Huang–Rhys factor is 23. The two states' parabolas cross 0.00 eV up, which is the classical barrier to capture without light. Any error in HSE06's gap passes into these energies.", "At a charge of +3, +1, −1 and −2 at least one starting structure didn't settle, or rearranged the whole cell, and is left out. At a charge of −1 or above, the vacancy's holes can bond the anions around it in many ways. So further starting structures brought those anions together, or moved one towards the empty site. The most promising new structures, if any, were also relaxed in r²SCAN, and count where it finds them clearly lower. A still lower one isn't ruled out.", "These further numbers aren't settled. A state at a charge of 0 isn't counted, since this method can't put a further, loosely held hole on the same footing as the trapped first one. States at a charge of +3, +1, −1 and −2 aren't counted, since the whole cell rearranged. If they are counted, then by r²SCAN's own states, at +3, +2, +1, 0, −1, −2 and −3, without the trapped one, (0/−1) lies 0.32 eV inside the valence band, (+3/−1) lies 0.70 eV above the valence-band top, (−1/−3) lies 1.35 eV below the conduction-band bottom, the uncounted state at a charge of +1 misses being stable by 0.80 eV and the uncounted state at a charge of −2 misses being stable by 0.16 eV. The formation energy in mid-gap is then 4.83 eV, under the conditions of growth that favour the defect most."]}, "run_times": {"this_property": ["Our DFT code, r²SCAN single point (12 atoms, 49 k-points): 8 s on 4 vCPUs (AMD EPYC).", "Our DFT code, HSE06 single point with band energies (12 atoms, 36 k-points, bands at 2 k-points): 34 s on 16 vCPUs (AMD EPYC).", "Our DFT code, r²SCAN single point with band energies (12 atoms, 108 k-points, bands at 4 k-points): 12 s on 4 vCPUs (AMD EPYC).", "Our DFT code, r²SCAN DFPT Γ-point phonons, permittivity and Born charges with their ground state (12 atoms, 49 k-points, further k-points of its own for the field's response): 14 s on 16 vCPUs (AMD EPYC).", "pydefect, finite-size charge corrections, 34 runs: 2 to 5 s each on 4 vCPUs, summing to 91 s.", "Its runs, timed or not, include those on the perfect crystal, and any on an element, but not those behind its hull of competing phases."]}}